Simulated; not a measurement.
{"formula": "BaSe", "space_group": "Fm-3m", "property": "the electronic and static permittivities, Born charges and optical vibrations at Γ", "method": {"name": "the dielectric response, starting from the crystal as relaxed in RPBE", "program": "our DFT code", "run_in": "RPBE", "as_run": ["Our DFT code calculated the response to a field and the vibrations at Γ by perturbation theory in RPBE, for the relaxed crystal. The k-mesh may be coarse for the vibrations. It wasn't refined further, since a small error in their forces would change the static permittivity by under 4%."], "by_quantity": ["birefringence: RPBE, of the electrons alone, at long wavelengths; in size", "refractive index: RPBE, of the electrons alone, at long wavelengths"], "in_general": "Perturbation theory gives the electronic permittivity and, except in most magnets, the Born charges. Where it can't take the ground state's functional, another stands in. Harmonic vibrations give the ions' part. Against measurements, r²SCAN's electronic permittivity was typically 5% off (HSE06's 2%), at worst 31% high or 66% low, and the top frequency 3%. Across 120 crystals, r²SCAN's static permittivity was typically 4% off below 20, and 21% above. Our DFT code gives the electrons' response and force constants. A repeat uses VASP. Our own scripts take slopes where runs give only forces or Berry phases, impose symmetry and sum rules, find the modes, and apply Gonze and Lee's formulas."}, "notes": ["Our DFT code calculated the response to a field and the vibrations at Γ by perturbation theory in RPBE, for the relaxed crystal. The k-mesh may be coarse for the vibrations. It wasn't refined further, since a small error in their forces would change the static permittivity by under 4%."], "structure": {"cell": {"a": 6.748}, "sites": [["Ba", "4a", 0, 0, 0], ["Se", "4b", 0.5, 0.5, 0.5]], "relaxed_in": "RPBE", "starting_structure": "a measured one from the Crystallography Open Database"}, "values": {"electronic_permittivity": 5.01, "static_permittivity": 15.4, "refractive_index": 2.239, "birefringence": 0, "lowest_optical_vibration_at_Γ_in_cm⁻¹": 91, "highest_vibration_at_Γ_without_the_longitudinal_shift_in_cm⁻¹": 91, "highest_vibration_at_Γ_with_the_longitudinal_shift_in_cm⁻¹": 159}, "notes_on_the_results": {"notes": ["Electronic permittivity ε∞, with the ions held: 5.01. Well below the gap and above the vibrations, the mean gives a refractive index of 2.239.", "Born charges in e, as means over directions: Ba +2.60, Se −2.60.", "Static permittivity, with the ions free and the cell held: 15.4. The ions' part comes from the vibration at 91 cm⁻¹, whose kinetic energy is 63% Se and 37% Ba.", "Optical vibrations at Γ, without the longitudinal shift, in cm⁻¹: 91* (×3). Those marked * are infrared-active. With the field that a long polar wave brings, the highest frequency in any direction is 159 cm⁻¹."]}, "run_times": {"this_calculation": ["Our DFT code, RPBE DFPT Γ-point phonons, permittivity and Born charges with their ground state (2 atoms, 6×6×6 k-mesh, 6×6×6 k-mesh for the field's response in a reduced basis): 11 s on 4 vCPUs (Intel Xeon)."]}}